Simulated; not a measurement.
{"formula": "Ag2PbGeSe4", "space_group": "I222", "property": "orbital make-up of the electronic states", "method": {"name": "r²SCAN+rVV10, with Löwdin's projections of the states", "program": "our DFT code", "known_error": "In our tests on 61 crystals, our DFT code and VASP agreed within 0.05 eV on a centre and 1 point on a share nine times in ten, but another choice of orbitals often changes a share by 10 to 60% of itself, and typically moves a centre by 0.1 eV, or by 0.3 for an early metal's d and 0.7 for a metal's p."}, "notes": ["Our DFT code projects the states on free atoms' orbitals, made orthogonal by Löwdin's method, and our own script averages over energy, so counts and shares are approximate.", "A shell's centre is the mean energy of the middle 80% of its filled states, over all its element's atoms, and its marks are the means around their 10% and 90% points. Its count includes its share of the bonds, so a formally empty shell has one too.", "Energies are from the valence-band top, and states are counted down to −12 eV, or −17 for Pb 6s, Pb 6p, Ge 4s, Ge 4p and Se 4p. A shell may have gaps between its marks, so its centre is a mean and needn't be a level. Weight in a distant band can pull a mark far out, and the centre too.", "The shares of the highest filled and the lowest empty state are means over any states that are degenerate with them. Those within 0.3 eV can differ, since a flatter band nearby can outweigh that state.", "The rest of the states lies in shells that aren't named, such as most elements' outer s, or in no orbital, as between the atoms. Most metals' empty p shells aren't projected on, so their neighbours' counts and shares take in part of that weight.", "These states are calculated without spin–orbit coupling, which would split Pb 6p and Se 4p, and could mix or swap the make-up of the band edges.", "The remaining notes are on the crystal's structure and ground state.", "r²SCAN+rVV10 puts Cu's and Ag's filled d levels too high, so such a compound's gap is typically 0.6 to 1.1 eV too narrow, and can close.", "With spin–orbit coupling a gap in r²SCAN+rVV10 is usually too narrow, so it needn't be nearer the real one than the gap without."], "structure": {"cell": {"a": 7.122, "b": 7.277, "c": 7.656}, "sites": [["Ag", "4i", 0, 0, 0.3076], ["Pb", "2b", 0.5, 0, 0], ["Ge", "2d", 0, 0.5, 0], ["Se", "8k", 0.1923, 0.3094, 0.8254]], "relaxed_in": "r²SCAN+rVV10", "starting_structure": "a calculated one, made by putting other elements into a structure from the Materials Project or the Crystallography Open Database and relaxing it with the learned potential PET-OMat"}, "values": {"filled_shells": {"Ag 4d": {"electrons_per_atom": 9.8, "centre_eV": -4.64, "lower_mark_eV": -5.7, "upper_mark_eV": -3.1}, "Pb 6s": {"electrons_per_atom": 2.0, "centre_eV": -9.01, "lower_mark_eV": -9.9, "upper_mark_eV": -4.2}, "Pb 6p": {"electrons_per_atom": 1.5, "centre_eV": null, "lower_mark_eV": null, "upper_mark_eV": -2.6}, "Ge 4s": {"electrons_per_atom": 1.3, "centre_eV": -11.0, "lower_mark_eV": -15.5, "upper_mark_eV": -7.7}, "Ge 4p": {"electrons_per_atom": 2.3, "centre_eV": null, "lower_mark_eV": null, "upper_mark_eV": -3.3}, "Se 4p": {"electrons_per_atom": 4.6, "centre_eV": -3.9, "lower_mark_eV": -6.9, "upper_mark_eV": -1.8}}, "shares_within_0.3_eV_of_the_valence_band_top_percent": {"Se 4p": 69, "Ag 4d": 24, "Pb 6p": 2, "Ge 4p": 1, "the rest": 4}, "shares_within_0.3_eV_of_the_conduction_band_bottom_percent": {"Pb 6p": 39, "Se 4p": 27, "Ge 4s": 12, "Ge 4p": 4, "Ag 4d": 2, "the rest": 16}, "shares_of_the_highest_filled_state_percent": {"Se 4p": 73, "Ag 4d": 25, "the rest": 2}, "shares_of_the_lowest_empty_state_percent": {"Pb 6p": 33, "Se 4p": 28, "Ge 4s": 13, "Ge 4p": 5, "Ag 4d": 2, "the rest": 18}}, "ground_state": {"method": "r²SCAN+rVV10", "program": "our DFT code", "energy_above_hull_meV_per_atom": 21, "magnetic_order": "none"}, "notes_on_the_results": {"notes": ["Part of Pb 6p lies far down, among the s bands, which pull its lower mark down to −12.4 eV, and can pull its centre too, which comes out at −4.81 eV, so neither is given as a value.", "Part of Ge 4p lies far down, among the s bands, which pull its lower mark down to −14.3 eV, and can pull its centre too, which comes out at −7.12 eV, so neither is given as a value.", "The remaining notes are on the crystal's structure and ground state.", "Spin–orbit coupling takes the ground state's density of states at the Fermi level from 0.00 to 0.05 per eV per atom."]}, "run_times": {"this_property": ["Our DFT code, r²SCAN+rVV10 single point with density of states (8 atoms, 6×6×6 k-mesh, 11×11×11 k-mesh for the density of states): 46 s on 16 vCPUs (Intel Xeon)."]}}